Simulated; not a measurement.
{"formula": "Dy4RhIn", "space_group": "F-43m", "property": "electric field gradients and quadrupole couplings", "method": {"name": "r²SCAN", "program": "our DFT code", "known_error": "In our tests on 74 crystals, 83 quadrupole couplings of various elements lay typically 10% from the measured ones, and within 25% four times in five, though small ones can be far off."}, "notes": ["The gradients are for atoms at rest. Vzz is the tensor's principal value of largest size. A coupling is the size of eQVzz/h, for the isotope's tabulated quadrupole moment Q (Stone, IAEA, INDC(NDS)-0833, 2021). A site's number counts its element's sites in the structure's order.", "Spin–orbit coupling is left out, which can move the gradients at and beside In. In our tests it moved some heavy elements' by next to nothing, and Bi's in Bi₂Se₃ by over half.", "In our tests on five metals of lanthanides with 4f in the core, each relaxed in both codes, our DFT code's and VASP's gradients at atoms other than the lanthanide and Pt differed by up to a quarter, and small ones and their asymmetries by more.", "Any hyperfine field from the 4f moments of Dy is left out.", "The remaining notes are on the crystal's structure and ground state.", "Dy is calculated as trivalent, with its 4f electrons held in the core, so their moment and levels are left out. Its PAW file is pslibrary's, regenerated with an added f projector that was set by agreement with VASP."], "caution": "Some of these results are doubtful; see the notes after them.", "structure": {"cell": {"a": 13.578}, "sites": [["Dy", "16e", 0.0992, 0.0992, 0.0992], ["Dy", "24f", 0.3115, 0, 0], ["Dy", "24g", 0.5606, 0.25, 0.25], ["Rh", "16e", 0.8922, 0.8922, 0.8922], ["In", "16e", 0.3327, 0.3327, 0.3327]], "relaxed_in": "r²SCAN", "starting_structure": "a calculated one from the Materials Project"}, "values": {"sites": {"Dy1": {"Vzz_1e21_V_per_m2": null}, "Dy2": {"Vzz_1e21_V_per_m2": null}, "Dy3": {"Vzz_1e21_V_per_m2": null}, "Rh": {"Vzz_1e21_V_per_m2": 10.6, "asymmetry": 0.0}, "In": {"Vzz_1e21_V_per_m2": 10.5, "asymmetry": 0.0, "Vzz_axis": "along ⟨111⟩", "isotope": "115In", "quadrupole_coupling_size_MHz": 197, "highest_NQR_line_MHz": 32.8}}}, "ground_state": {"method": "r²SCAN", "program": "our DFT code", "energy_above_hull_meV_per_atom": 0, "magnetic_order_without_4f_moments": "none"}, "notes_on_the_results": {"notes": ["In 10²¹ V/m², Vzz comes out as −2.74 (asymmetry 0.00) at Dy1, +4.18 (asymmetry 0.75) at Dy2 and −8.84 (asymmetry 0.05) at Dy3. That isn't given as a value, since the 4f electrons are frozen as a round shell, which leaves out their own gradient.", "Among the atoms of In, Vzz lies along 4 different directions.", "By Löwdin's projections, In's p orbital along the axis of Vzz holds 0.72 electrons, and the two across it 0.90 each on average. These counts move charge from anions to cations, so they compare only between sites with like neighbours, and to about 0.03 electron. In our tests an imbalance of under 0.2 electron followed the gradient poorly.", "At Rh, a coarser mesh of k-points may change the gradient by up to a quarter, or by 0.04 × 10²¹ V/m² where it is small."]}, "run_times": {"this_property": ["Our DFT code, r²SCAN single point with electric field gradients (24 atoms, 7×7×7 k-mesh): 33 s on 16 vCPUs (AMD EPYC).", "Our DFT code, r²SCAN single point with electric field gradients (24 atoms, 5×5×5 k-mesh): 54 s on 4 vCPUs (AMD EPYC).", "Our DFT code, r²SCAN single point (24 atoms, 5×5×5 k-mesh): 74 s on 4 vCPUs (AMD EPYC).", "Together these used 17 vCPU-minutes."]}}